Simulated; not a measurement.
{"formula": "Mg6AgIn", "space_group": "P-6m2", "property": "orbital make-up of the electronic states", "method": {"name": "r²SCAN, with Löwdin's projections of the states", "program": "our DFT code", "known_error": "In our tests on 61 crystals, our DFT code and VASP agreed within 0.05 eV on a centre and 1 point on a share nine times in ten, but another choice of orbitals often changes a share by 10 to 60% of itself, and typically moves a centre by 0.1 eV, or by 0.3 for an early metal's d and 0.7 for a metal's p."}, "notes": ["Our DFT code projects the states on free atoms' orbitals, made orthogonal by Löwdin's method, and our own script averages over energy, so counts and shares are approximate.", "A shell's centre is the mean energy of the middle 80% of its filled states, over all its element's atoms, and its marks are the means around their 10% and 90% points. Its count includes its share of the bonds, so a formally empty shell has one too.", "Energies are from the Fermi level, and states are counted down to −12 eV, or −17 for In 5s and In 5p. A shell may have gaps between its marks, so its centre is a mean and needn't be a level. Weight in a distant band can pull a mark far out, and the centre too.", "Densities of states are of both spins, and are converged to about 5%, except beside narrow peaks and in dips. Those at the Fermi level are averaged over about 0.1 eV, so beside a steep edge they take in its tail.", "These states are calculated without spin–orbit coupling, which would split In 5p."], "caution": "Some of these results are doubtful; see the notes after them.", "values": {"filled_shells": {"Ag 4d": {"electrons_per_atom": 9.9, "centre_eV": -5.22, "lower_mark_eV": -5.5, "upper_mark_eV": -4.8}, "In 5s": {"electrons_per_atom": 1.7, "centre_eV": -5.94, "lower_mark_eV": -7.9, "upper_mark_eV": -2.1}, "In 5p": {"electrons_per_atom": 3.8, "centre_eV": -2.82, "lower_mark_eV": -5.5, "upper_mark_eV": -0.8}}, "states_at_the_fermi_level_per_eV_per_atom": 0.29, "mean_states_per_eV_per_atom_in_ranges_from_the_fermi_level": {"−1.5 to 0 eV": 0.33, "−0.3 to 0 eV": 0.31, "0 to 0.3 eV": 0.28, "0 to 1.5 eV": 0.35}, "shares_at_the_fermi_level_percent": {"In 5p": 16, "In 5s": 3, "Ag 4d": 1, "the rest": 79}, "states_at_the_fermi_level_per_eV_per_atom_of_its_element": {"Ag 4d": 0.025, "In 5s": 0.081, "In 5p": 0.38}}, "structure": {"cell": {"a": 6.265, "c": 4.927}, "sites": [["Mg", "3j", 0.5005, 0.4995, 0], ["Mg", "3k", 0.8387, 0.1613, 0.5], ["Ag", "1a", 0, 0, 0], ["In", "1d", "1/3", "2/3", 0.5]], "relaxed_in": "r²SCAN", "starting_structure": "a calculated one from the Open Quantum Materials Database"}, "ground_state": {"method": "r²SCAN", "program": "our DFT code", "energy_above_hull_meV_per_atom": 19, "magnetic_order": "none"}, "notes_on_the_results": {"notes": ["Within 1.5 eV of the Fermi level the density of states, per eV and atom and averaged over about 0.1 eV, is highest (0.44) at the upper end of that range. Within 1.5 eV of the Fermi level it is lowest (0.28) at +0.10 eV.", "The rest of the states lies in shells that aren't named, such as most elements' outer s, or in no orbital, as between the atoms. At the Fermi level it is so large that the named shells are a poor description. Most metals' empty p shells aren't projected on, so their neighbours' counts and shares take in part of that weight."]}, "run_times": {"this_property": ["Our DFT code, r²SCAN single point with density of states (8 atoms, 7×7×7 k-mesh, 1,872-point k-mesh for the density of states): 49 s on 4 vCPUs (AMD EPYC)."]}}